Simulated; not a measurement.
{"formula": "PrAuSn", "space_group": "P6_3mc", "property": "orbital make-up of the electronic states", "method": {"name": "r²SCAN, with Löwdin's projections of the states", "program": "our DFT code", "known_error": "In our tests on 61 crystals, our DFT code and VASP agreed within 0.05 eV on a centre and 1 point on a share nine times in ten, but another choice of orbitals often changes a share by 10 to 60% of itself, and typically moves a centre by 0.1 eV, or by 0.3 for an early metal's d and 0.7 for a metal's p."}, "notes": ["Our DFT code projects the states on free atoms' orbitals, made orthogonal by Löwdin's method, and our own script averages over energy, so counts and shares are approximate.", "A shell's centre is the mean energy of the middle 80% of its filled states, over all its element's atoms, and its marks are the means around their 10% and 90% points. Its count includes its share of the bonds, so a formally empty shell has one too.", "Energies are from the Fermi level, and states are counted down to −12 eV, or −17 for Pr 5d, Sn 5s and Sn 5p. A shell may have gaps between its marks, so its centre is a mean and needn't be a level. Weight in a distant band can pull a mark far out, and the centre too.", "Densities of states are of both spins, and are converged to about 5%, except beside narrow peaks and in dips. Those at the Fermi level are averaged over about 0.1 eV, so beside a steep edge they take in its tail.", "The rest of the states lies in shells that aren't named, such as most elements' outer s, or in no orbital, as between the atoms. Most metals' empty p shells aren't projected on, so their neighbours' counts and shares take in part of that weight.", "The d shell of Pr is wide enough to take in part of the neighbours' states, so its weight in the filled states and at the Fermi level can be too high.", "These states are calculated without spin–orbit coupling, which would split Au 5d and Sn 5p.", "The remaining notes are on the crystal's structure and ground state.", "A real form can lie above another if it is made at high pressure or temperature. DFT can also misrank two forms, as r²SCAN puts rutile above anatase, and hcp Co above bcc.", "Pr is calculated as trivalent, with its 4f electrons held in the core, so their moment and levels are left out. Its PAW file is pslibrary's, regenerated with an added f projector that was set by agreement with VASP.", "The ground state's values with spin–orbit coupling are our DFT code's without it, plus the changes that VASP finds in r²SCAN, since our DFT code can't add it with our PAW files that hold 4f electrons in the core."], "values": {"filled_shells": {"Pr 5d": {"electrons_per_atom": 2.2, "centre_eV": -2.88, "lower_mark_eV": -7.0, "upper_mark_eV": -0.9}, "Au 5d": {"electrons_per_atom": 9.6, "centre_eV": -5.28, "lower_mark_eV": -5.9, "upper_mark_eV": -4.3}, "Sn 5s": {"electrons_per_atom": 1.4, "centre_eV": -7.99, "lower_mark_eV": -9.1, "upper_mark_eV": -3.7}, "Sn 5p": {"electrons_per_atom": 3.1, "centre_eV": -2.81, "lower_mark_eV": -5.8, "upper_mark_eV": -1.2}}, "states_at_the_fermi_level_per_eV_per_atom": null, "mean_states_per_eV_per_atom_in_ranges_from_the_fermi_level": {"−1.5 to 0 eV": 0.4, "−0.3 to 0 eV": 0.042, "0 to 0.3 eV": 0.41, "0 to 1.5 eV": 0.55}, "shares_at_the_fermi_level_percent": {"Pr 5d": 68, "Sn 5p": 18, "Au 5d": 7, "Sn 5s": 1, "the rest": 7}, "states_at_the_fermi_level_per_eV_per_atom_of_its_element": null}, "structure": {"cell": {"a": 4.756, "c": 7.803}, "sites": [["Pr", "2a", 0, 0, 0], ["Au", "2b", "1/3", "2/3", 0.188], ["Sn", "2b", "1/3", "2/3", 0.7751]], "relaxed_in": "r²SCAN", "starting_structure": "a calculated one from the Materials Project"}, "ground_state": {"method": "r²SCAN", "program": "our DFT code", "energy_above_hull_meV_per_atom": 14, "magnetic_order_without_4f_moments": "none"}, "notes_on_the_results": {"notes": ["No value is given for the states at the Fermi level, since the states vary too steeply with energy there for an average to describe them.", "Within 1.5 eV of the Fermi level the density of states, per eV and atom and averaged over about 0.1 eV, is highest (1.36) at −1.45 eV. It stays above half of that from −1.68 to −1.18 eV, which reaches beyond those 1.5 eV. Within 1.5 eV of the Fermi level it is lowest (0.036) at −0.20 eV.", "The remaining notes are on the crystal's structure and ground state.", "The crystal lies 14 meV per atom above another structure of this formula, one built by analogy with a form of SmAuSn, in space group F-43m."]}, "run_times": {"this_property": ["Our DFT code, r²SCAN single point with density of states (6 atoms, 405 k-points, 2,304-point k-mesh for the density of states): 51 s on 4 vCPUs (AMD EPYC)."]}}